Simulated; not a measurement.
{"formula": "AgAlTeS", "space_group": "I2_12_12_1", "property": "refractive index and optical absorption", "method": {"name": "r²SCAN+rVV10 by independent particles, moved to HSE06's gap, without excitons, local fields, phonons or spin–orbit coupling", "program": "dft", "known_error": "In our tests on 54 crystals with direct gaps over 1.2 eV, it missed the refractive index measured below the gap by 3% on average, while Abbe numbers were about a quarter too high, and absorption near the edge was often only half the measured."}, "notes": ["If p, d or f levels of Te form a band edge, spin–orbit coupling mixes them, which can brighten a weak or forbidden transition, though not one that parity forbids, and can shrink the spread between polarisations.", "The onsets share the error of HSE06's gap. In our tests on 80 compounds of Cu or Ag, HSE06 missed the measured gap by 0.35 eV on average, and was usually too narrow.", "The remaining notes are on the crystal's structure and ground state.", "r²SCAN+rVV10 puts Cu's and Ag's filled d levels too high, so such a compound's gap is typically 0.6 to 1.1 eV too narrow, and can close."], "caution": "Some of these results are doubtful; see the notes after them.", "structure": {"cell": {"a": 5.844, "b": 6.264, "c": 11.018}, "sites": [["Ag", "4c", 0, 0.25, 0.0933], ["Al", "4c", 0, 0.25, 0.6125], ["Te", "4a", 0.2596, 0, 0.25], ["S", "4b", 0.25, 0.5547, 0]], "relaxed_in": "r²SCAN+rVV10", "starting_structure": "a calculated one from the Open Quantum Materials Database"}, "values": {"refractive_index_at_long_wavelengths": 2.54, "electronic_permittivity": 6.43, "refractive_index_at_589_nm": 2.74, "refractive_index_at_589_nm_by_polarisation": {"along a": 2.71, "along b": 2.76, "along c": 2.76}, "birefringence_at_long_wavelengths": 0.063, "birefringence_at_589_nm": 0.049, "abbe_number": null, "onset_of_direct_absorption_at_1_per_μm_eV": 2.38, "onset_above_band_gap_eV": 0.47, "onset_of_direct_absorption_at_10_per_μm_eV": 3.5, "direct_absorption_at_589_nm_per_μm": 0, "efficiency_of_an_ideal_solar_cell_0.5_μm_thick_by_direct_absorption_percent": 11.9}, "ground_state": {"method": "r²SCAN+rVV10", "program": "dft", "energy_above_hull_meV_per_atom": 66, "magnetic_order": "none"}, "notes_on_the_results": {"notes": ["Every transition is moved up by 0.47 eV, which makes the least direct gap 2.13 eV, as in HSE06. The band gap in HSE06 is 1.91 eV, and without phonons nothing is absorbed between the two.", "The transition across r²SCAN+rVV10's least direct gap, at Γ, is weak: its Kane energy 2|p|²/m is 0.91 eV, as a mean over polarisations (2.7 along a, 0.00 along b and 0.00 along c). The first transition at that point whose mean Kane energy is 1 eV or more lies 0.20 eV higher.", "Some polarisation reaches 1 per μm at 2.25 eV, and at 2.52 eV all of them do, a spread of 0.27 eV. By axis, it is first reached at 2.25 eV along a, 2.52 eV along b and 2.35 eV along c.", "Up to 9 eV, the mean ε₂, smoothed, has peaks of 9.9 at 4.7 eV and 9.4 at 6.2 eV.", "The mean index rises by 0.1743 from 656 to 486 nm, for an Abbe number of 10.0, which doesn't count, since the crystal absorbs at or near those wavelengths.", "Sunlight (AM1.5G) offers 16.6 mA/cm² above the band gap of 1.91 eV, of which a film 500 nm thick on a mirror, with no reflection at its front, absorbs 8.1 by direct transitions. With only the radiative loss of a perfect absorber with that gap, a film's efficiency would be 11.9%.", "Spin–orbit coupling, which is left out, narrows the least direct gap by 0.11 eV, and may move the onsets by as much. The absorption at 589 nm could then be much stronger."]}, "run_times": {"this_property": ["HSE06 single point with band energies (8 atoms, 75 k-points, bands at 5 k-points): 28 s on 16 vCPUs (AMD EPYC).", "r²SCAN+rVV10 single point with independent-particle optics, 2 runs (8 atoms, 75 k-points): 28 s (1 k-point for the optics, 15 empty bands) and 2.3 min (38 empty bands) on 4 vCPUs (AMD EPYC).", "Together these used 19 vCPU-minutes."]}}